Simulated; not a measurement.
{"formula": "TiNbMoPd", "space_group": "P4mm", "property": "electric field gradients and quadrupole couplings", "method": {"name": "r²SCAN", "program": "our DFT code", "known_error": "In our tests on 74 crystals, 83 quadrupole couplings of various elements lay typically 10% from the measured ones, and within 25% four times in five, though small ones can be far off."}, "notes": ["The gradients are for atoms at rest. Vzz is the tensor's principal value of largest size. A coupling is the size of eQVzz/h, for the isotope's tabulated quadrupole moment Q (Stone, IAEA, INDC(NDS)-0833, 2021).", "The gradient at Pd is what is left of large parts that cancel. In our repeats of gradients over 0.3 × 10²¹ V/m² that passed our other checks, our DFT code's and VASP's sizes differed by over a quarter at 3 of 36 sites of Pd and 12 of 55 of Pt."], "caution": "Some of these results are doubtful; see the notes after them.", "values": {"sites": {"Ti": {"Vzz_1e21_V_per_m2": 0.9, "asymmetry": 0.0, "isotope": "49Ti", "quadrupole_coupling_size_MHz": 5.36, "highest_NQR_line_MHz": 1.15}, "Nb": {"Vzz_1e21_V_per_m2": 3.94, "asymmetry": 0.0, "Vzz_axis": "along c (towards a neighbouring Ti)", "isotope": "93Nb", "quadrupole_coupling_size_MHz": 30.5, "highest_NQR_line_MHz": 5.08}, "Mo": {"Vzz_1e21_V_per_m2": 6.72, "asymmetry": 0.0, "isotope": "95Mo", "quadrupole_coupling_size_MHz": 3.57, "highest_NQR_line_MHz": 1.07}, "Pd": {"Vzz_1e21_V_per_m2": -6.94, "asymmetry": 0.0, "isotope": "105Pd", "quadrupole_coupling_size_MHz": 111, "highest_NQR_line_MHz": 33.2}}}, "structure": {"cell": {"a": 3.22, "c": 6.235}, "sites": [["Ti", "1a", 0, 0, 0], ["Nb", "1a", 0, 0, 0.477], ["Mo", "1b", 0.5, 0.5, 0.2383], ["Pd", "1b", 0.5, 0.5, 0.7481]], "relaxed_in": "r²SCAN", "starting_structure": "a calculated one from the Alexandria database"}, "ground_state": {"method": "r²SCAN", "program": "our DFT code", "energy_above_hull_meV_per_atom": 54, "magnetic_order": "none"}, "notes_on_the_results": {"notes": ["By Löwdin's projections, Nb's d orbitals hold 4.24 electrons, and dxy + dx²−y² − (dxz + dyz)/2 − dz² is +0.04, with z along the axis of Vzz. These counts move charge from anions to cations, so they compare only between sites with like neighbours, and to about 0.03 electron. A positive imbalance makes Vzz more positive, but uneven p orbitals, which aren't counted, often outweigh it.", "At Ti, Mo and Pd, a coarser mesh of k-points may change the gradient by up to a quarter, or by 0.04 × 10²¹ V/m² where it is small."]}, "run_times": {"this_property": ["Our DFT code, r²SCAN single point with electric field gradients (4 atoms, 15,552 k-points): 28 s on 16 vCPUs (AMD EPYC).", "Our DFT code, r²SCAN single point with electric field gradients (4 atoms, 5,832 k-points): 34 s on 4 vCPUs (AMD EPYC).", "Our DFT code, r²SCAN single point (4 atoms, 3,150 k-points): 28 s on 4 vCPUs (AMD EPYC).", "Together these used 12 vCPU-minutes."]}}